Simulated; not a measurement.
{"formula": "Cs2KScCl6", "space_group": "Fm-3m", "property": "Seebeck coefficient against doping and temperature", "of": {"carriers": "electrons"}, "method": {"name": "Boltzmann equation at a constant relaxation time, on r²SCAN's bands with spin–orbit coupling and without rVV10", "program": "The DFT code and BoltzTraP2 26.3.1", "known_error": "In our only tests with gaps over 1 eV in r²SCAN, on three oxides and TiCoSb, whose gaps reach 2.2 eV, it fell short of all 14 measured coefficients, typically by a third."}, "notes": ["BoltzTraP2 interpolated the bands from 24 k-points that symmetry leaves distinct, and misses further points near the edges by about 1 meV.", "Each mass is that of one parabolic band with as many electrons and the same conductivity or Seebeck coefficient.", "While one sign of carrier conducts, the coefficient depends on how the relaxation time changes with energy, and not on its length. The second set of values has scattering in proportion to the density of states, which in doped crystals missed measurements by more, nearly always falling short, and sometimes had the wrong sign.", "Doping only moves the Fermi level in the static crystal's bands, which is crude at 10²¹ per cm³. Phonon drag and polarons are left out, and whether the crystal can be so doped or so heated isn't calculated.", "The remaining notes are on the crystal's structure and ground state.", "The gap of a halide in r²SCAN+rVV10 is typically 25 to 35% too narrow, by our tests."], "caution": "Some of these results are doubtful; see the notes after them.", "structure": {"cell": {"a": 10.805}, "sites": [["Cs", "8c", 0.25, 0.25, 0.25], ["K", "4a", 0, 0, 0], ["Sc", "4b", 0.5, 0.5, 0.5], ["Cl", "24e", 0.2708, 0, 0]], "relaxed_in": "r²SCAN+rVV10", "starting_structure": "a calculated one from the Materials Project"}, "values": {"net_doping_per_cm3": [1e+18, 1e+19, 1e+20, 1e+21], "seebeck_coefficient_microvolt_per_K": {"300 K": [-751, -552, -354, -154], "600 K": [-796, -597, -399, -198], "900 K": [-817, -619, -420, -219]}, "seebeck_coefficient_with_scattering_by_density_of_states_microvolt_per_K": {"300 K": [-725, -526, -328, -130], "600 K": [-776, -578, -379, -179], "900 K": [-803, -604, -406, -205]}, "conductivity_over_relaxation_time_1e18_per_ohm_m_s": {"300 K": [0.0077, 0.077, 0.76, 6.9], "600 K": [0.0047, 0.047, 0.46, 4.2], "900 K": [0.0032, 0.032, 0.31, 2.9]}, "fermi_level_above_the_conduction_band_bottom_eV": {"300 K": [-0.18, -0.12, -0.06, 0.01], "600 K": [-0.4, -0.28, -0.16, -0.04], "900 K": [-0.64, -0.46, -0.29, -0.1]}, "conductivity_mass_in_electron_masses": {"300 K": [3.6, 3.7, 3.7, 4.1], "600 K": [6.0, 6.0, 6.1, 6.7], "900 K": [8.9, 8.9, 9.0, 9.7]}, "seebeck_mass_in_electron_masses": {"300 K": [7.3, 7.3, 7.2, 6.3], "600 K": [5.2, 5.2, 5.2, 4.7], "900 K": [4.1, 4.1, 4.1, 3.8]}, "highest_power_factor_over_relaxation_time_1e10_W_per_m_K2_s": {"300 K": 17, "600 K": 17, "900 K": 14}, "doping_at_that_power_factor_per_cm3": {"300 K": 7e+20, "600 K": 1e+21, "900 K": 1e+21}, "seebeck_coefficient_at_that_power_factor_microvolt_per_K": {"300 K": -187, "600 K": -198, "900 K": -219}, "gap_of_these_bands_eV": 4.54}, "ground_state": {"method": "r²SCAN+rVV10", "program": "dft", "energy_above_hull_meV_per_atom": 0, "magnetic_order": "none"}, "notes_on_the_results": {"notes": ["The bands have a gap of 4.54 eV, against a gap of 4.56 eV without spin–orbit coupling.", "Within 0.3 eV of their bottom, the conduction bands have minima at X (3 valleys) and at Γ (one valley, shared by 2 bands, 0.01 eV higher). Valleys with a barrier of under 15 meV between them count as one.", "The highest power factor is sought among the dopings of 10¹⁷ to 10²¹ per cm³ that give the coefficient the carriers' own sign, and leave the Fermi level within 0.5 eV of the gap. At 600 and 900 K it is still rising at one of those limits."]}, "run_times": {"this_property": ["r²SCAN single point, 2 runs (10 atoms): 6 s (3×3×3 k-mesh) and 8 s (5×5×5 k-mesh) on 4 vCPUs (AMD EPYC).", "r²SCAN single point with band energies, 2 runs (10 atoms, 3×3×3 k-mesh): 6 s (bands at 6 k-points) and 9 s (bands at 21 k-points) on 4 vCPUs (AMD EPYC).", "r²SCAN+SOC single point with band energies, 2 runs (10 atoms, 3×3×3 k-mesh): 7 s (bands at 10 k-points) and 9 s (bands at 38 k-points) on 16 vCPUs (AMD EPYC).", "BoltzTraP2, band interpolation and Boltzmann transport (10 atoms, 12 bands, 24 irreducible k-points): 4 s on 4 vCPUs (AMD EPYC).", "BoltzTraP2, band interpolation and search for valleys (10 atoms, 12 bands, 24 irreducible k-points): 2 s on 4 vCPUs (AMD EPYC).", "Together these used 6.6 vCPU-minutes."]}}